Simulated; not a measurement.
{"material": "amorphous Si₂Tb₂O₇ on GaN", "family": "amorphous insulators on GaN and silicon carbide", "design": {"channel": "GaN", "host": "Si", "guest": "Tb", "share": 0.5, "nitrogen": 0}, "what": "one periodic stack of amorphous Si₂Tb₂O₇ and GaN(0001), with two interfaces", "formula": "Ga120Tb20H18N120O79Si20", "method": "Quenched from the melt with the learned potential PET-MAD, and partly relaxed in r²SCAN (our DFT code) with the channel's inner planes held. The barriers use this stack's line-up, HSE06 edges for the channel, and dielectric-dependent PBE0 edges for the vibrating glass. The channel is two mirrored halves, whose backs are capped with hydrogen and face each other across a gap.", "check_against_measurements": {"summary": "Barriers for holes were compared with 18 photoemission values from three groups, mostly of simple oxides on GaN. A change of insulator within one group's values was 0.63 eV off, against 1.03 eV for predicting no change, but among the metal oxides alone it was hardly better than predicting no change. Barriers for electrons failed the same check (1.6 eV off, no better than no change), and oxynitrides, the interface's own dipole and the other properties are unchecked.", "properties": {"barrier for holes": {"bar": "missed, with an error in a change of 0.63 eV, where 0.5 was allowed and predicting no change gives 1.03", "least_change_taken_as_resolved": "0.65 eV"}}, "failed": {"barrier for electrons": "an error in a change of 1.63 eV, against a bar of 0.50 and 1.60 for predicting no change"}}, "known_limit": "Against 12 measured cases on GaN and SiC, ten of this method's conduction edges were within about 0.8 eV, as often high as low. MgO's was about 3 eV too low, and that of an oxide of Al and Ti 1.5 eV too high. So a change in the barrier for electrons between insulators was no better than predicting none. Where our DFT code holds a lanthanide's 4f shell in the core, it uses pslibrary's PAW files with an added f projector. That projector was set by agreement with VASP, so a repeat in VASP isn't wholly independent.", "caveats": ["The learned potential treated Tb as Y. DFT has Tb with its 4f shell in the core, so the edges leave out any 4f levels.", "By our own rule, a cell is partly crystallised if its cations' strongest Bragg peak is over half a perfect crystal's. Glassy ones have 0.15 to 0.4 of it, and some lie between.", "The hybrid's gaps of these glasses can miss those of real films by about 2 eV either way. Silica's is 9.9 eV against a measured 8.9 (Afanas'ev and Stesmans, 2000), and MgO's barriers on GaN are 2.3 eV for holes and 0.1 for electrons, against a measured 1.2 and 2.8 (Supardan and colleagues, 2019)."], "against_photoemission": "This very pair wasn't compared. In the check's SiO₂ on GaN, the barrier for holes is within 0.1 eV of the median of 2 series of measurements (whose values span 1.2 eV). This design may miss by another amount.", "quench_ps": 13.8, "partly_crystallised": false, "strongest_bragg_peak_of_the_cations": 0.245, "barriers_ev": {"electrons": 3.5, "holes": 0.587}, "r2scan_gap_at_one_k_point_ev": 1.67, "largest_force_left_ev_angstrom": 0.328, "structure_from_learned_potential": {"lattice_angstrom": [[9.567, 5.524, 0.0], [-9.567, 5.524, 0.0], [0.0, 0.0, 47.172]], "sites_fractional": [["Ga", 0.9999, 0.4986, 0.5954], ["Ga", 0.1701, 0.8407, 0.5958], ["Ga", 0.0013, 0.0006, 0.5877], ["Ga", 0.1681, 0.3362, 0.5942], ["Ga", 0.3344, 0.6685, 0.588], ["Ga", 0.3376, 0.1705, 0.5941], ["Ga", 0.5065, 0.5055, 0.5974], ["Ga", 0.6682, 0.8348, 0.5959], ["Ga", 0.4966, 0.0039, 0.5949], ["Ga", 0.6687, 0.3347, 0.5968], ["Ga", 0.8342, 0.67, 0.596], ["Ga", 0.8387, 0.1721, 0.5939], ["N", 0.1664, 0.6705, 0.5823], ["N", 0.333, 0.0024, 0.58], ["N", 0.1691, 0.1699, 0.581], ["N", 0.3366, 0.5017, 0.5815], ["N", 0.501, 0.8375, 0.5814], ["N", 0.5034, 0.338, 0.5818], ["N", 0.668, 0.6703, 0.5812], ["N", 0.8345, 0.0022, 0.5809], ["N", 0.6679, 0.1658, 0.5817], ["N", 0.8354, 0.5022, 0.5822], ["N", 0.0041, 0.8352, 0.5805], ["N", 0.0032, 0.3365, 0.5797], ["Ga", 0.1647, 0.6669, 0.5395], ["Ga", 0.3333, 0.0001, 0.5394], ["Ga", 0.1686, 0.1683, 0.5389], ["Ga", 0.3346, 0.4988, 0.5393], ["Ga", 0.502, 0.8357, 0.5393], ["Ga", 0.5015, 0.3346, 0.5404], ["Ga", 0.6667, 0.6667, 0.5403], ["Ga", 0.8319, 0.0002, 0.539], ["Ga", 0.6666, 0.1671, 0.5401], ["Ga", 0.8329, 0.4998, 0.5405], ["Ga", 0.0001, 0.8316, 0.539], ["Ga", 0.0002, 0.3339, 0.5392], ["N", 0.0, 0.5, 0.5262], ["N", 0.1667, 0.8333, 0.5262], ["N", 0.0, 0.0, 0.5262], ["N", 0.1667, 0.3333, 0.5262], ["N", 0.3333, 0.6667, 0.5262], ["N", 0.3333, 0.1667, 0.5262], ["N", 0.5, 0.5, 0.5262], ["N", 0.6667, 0.8333, 0.5262], ["N", 0.5, 0.0, 0.5262], ["N", 0.6667, 0.3333, 0.5262], ["N", 0.8333, 0.6667, 0.5262], ["N", 0.8333, 0.1667, 0.5262], ["Ga", 0.0, 0.5, 0.4847], ["Ga", 0.1667, 0.8333, 0.4847], ["Ga", 0.0, 0.0, 0.4847], ["Ga", 0.1667, 0.3333, 0.4847], ["Ga", 0.3333, 0.6667, 0.4847], ["Ga", 0.3333, 0.1667, 0.4847], ["Ga", 0.5, 0.5, 0.4847], ["Ga", 0.6667, 0.8333, 0.4847], ["Ga", 0.5, 0.0, 0.4847], ["Ga", 0.6667, 0.3333, 0.4847], ["Ga", 0.8333, 0.6667, 0.4847], ["Ga", 0.8333, 0.1667, 0.4847], ["N", 0.1667, 0.6667, 0.4711], ["N", 0.3333, 1.0, 0.4711], ["N", 0.1667, 0.1667, 0.4711], ["N", 0.3333, 0.5, 0.4711], ["N", 0.5, 0.8333, 0.4711], ["N", 0.5, 0.3333, 0.4711], ["N", 0.6667, 0.6667, 0.4711], ["N", 0.8333, 1.0, 0.4711], ["N", 0.6667, 0.1667, 0.4711], ["N", 0.8333, 0.5, 0.4711], ["N", 0.0, 0.8333, 0.4711], ["N", 1.0, 0.3333, 0.4711], ["Ga", 0.1667, 0.6667, 0.4296], ["Ga", 0.3333, 1.0, 0.4296], ["Ga", 0.1667, 0.1667, 0.4296], ["Ga", 0.3333, 0.5, 0.4296], ["Ga", 0.5, 0.8333, 0.4296], ["Ga", 0.5, 0.3333, 0.4296], ["Ga", 0.6667, 0.6667, 0.4296], ["Ga", 0.8333, 1.0, 0.4296], ["Ga", 0.6667, 0.1667, 0.4296], ["Ga", 0.8333, 0.5, 0.4296], ["Ga", 0.0, 0.8333, 0.4296], ["Ga", 1.0, 0.3333, 0.4296], ["N", 0.0, 0.5, 0.4161], ["N", 0.1667, 0.8333, 0.4161], ["N", 0.0, 0.0, 0.4161], ["N", 0.1667, 0.3333, 0.4161], ["N", 0.3333, 0.6667, 0.4161], ["N", 0.3333, 0.1667, 0.4161], ["N", 0.5, 0.5, 0.4161], ["N", 0.6667, 0.8333, 0.4161], ["N", 0.5, 0.0, 0.4161], ["N", 0.6667, 0.3333, 0.4161], ["N", 0.8333, 0.6667, 0.4161], ["N", 0.8333, 0.1667, 0.4161], ["Ga", 0.0, 0.5, 0.3746], ["Ga", 0.1667, 0.8333, 0.3746], ["Ga", 0.0, 0.0, 0.3746], ["Ga", 0.1667, 0.3333, 0.3746], ["Ga", 0.3333, 0.6667, 0.3746], ["Ga", 0.3333, 0.1667, 0.3746], ["Ga", 0.5, 0.5, 0.3746], ["Ga", 0.6667, 0.8333, 0.3746], ["Ga", 0.5, 0.0, 0.3746], ["Ga", 0.6667, 0.3333, 0.3746], ["Ga", 0.8333, 0.6667, 0.3746], ["Ga", 0.8333, 0.1667, 0.3746], ["N", 0.1667, 0.6667, 0.361], ["N", 0.3333, 1.0, 0.361], ["N", 0.1667, 0.1667, 0.361], ["N", 0.3333, 0.5, 0.361], ["N", 0.5, 0.8333, 0.361], ["N", 0.5, 0.3333, 0.361], ["N", 0.6667, 0.6667, 0.361], ["N", 0.8333, 1.0, 0.361], ["N", 0.6667, 0.1667, 0.361], ["N", 0.8333, 0.5, 0.361], ["N", 0.0, 0.8333, 0.361], ["N", 1.0, 0.3333, 0.361], ["H", 0.3333, 1.0, 0.3394], ["H", 0.1667, 0.1667, 0.3394], ["H", 0.3333, 0.5, 0.3394], ["H", 0.5, 0.8333, 0.3394], ["H", 0.6667, 0.6667, 0.3394], ["H", 0.6667, 0.1667, 0.3394], ["H", 0.8333, 0.5, 0.3394], ["H", 0.0, 0.8333, 0.3394], ["H", 1.0, 0.3333, 0.3394], ["Ga", 0.0071, 0.5014, 0.9973], ["Ga", 0.1697, 0.8292, 0.0025], ["Ga", 0.0055, 0.9964, 0.999], ["Ga", 0.171, 0.3314, 0.9988], ["Ga", 0.3386, 0.6685, 0.0027], ["Ga", 0.3341, 0.1651, 0.0029], ["Ga", 0.5035, 0.5027, 0.9997], ["Ga", 0.6713, 0.8274, 0.998], ["Ga", 0.5005, 0.9976, 0.9985], ["Ga", 0.6659, 0.3343, 0.997], ["Ga", 0.8341, 0.6615, 0.001], ["Ga", 0.8364, 0.1671, 0.0054], ["N", 0.1682, 0.6639, 0.0146], ["N", 0.3368, 0.997, 0.0148], ["N", 0.1661, 0.1644, 0.0142], ["N", 0.3359, 0.5, 0.0139], ["N", 0.5095, 0.8368, 0.0131], ["N", 0.5019, 0.3337, 0.0132], ["N", 0.6707, 0.666, 0.0151], ["N", 0.8379, 0.9991, 0.0119], ["N", 0.6666, 0.1657, 0.0117], ["N", 0.8364, 0.4939, 0.0126], ["N", 0.0017, 0.8288, 0.0139], ["N", 0.003, 0.3339, 0.013], ["Ga", 0.1661, 0.6657, 0.0556], ["Ga", 0.334, 0.9994, 0.0557], ["Ga", 0.1661, 0.1666, 0.0551], ["Ga", 0.3341, 0.4996, 0.055], ["Ga", 0.5022, 0.8344, 0.0547], ["Ga", 0.5011, 0.3345, 0.0548], ["Ga", 0.6669, 0.6665, 0.0553], ["Ga", 0.8338, 0.998, 0.0549], ["Ga", 0.6651, 0.1669, 0.0548], ["Ga", 0.8339, 0.4988, 0.0542], ["Ga", 0.9998, 0.8324, 0.0552], ["Ga", 0.0022, 0.3355, 0.055], ["N", 0.0, 0.5, 0.0686], ["N", 0.1667, 0.8333, 0.0686], ["N", 0.0, 0.0, 0.0686], ["N", 0.1667, 0.3333, 0.0686], ["N", 0.3333, 0.6667, 0.0686], ["N", 0.3333, 0.1667, 0.0686], ["N", 0.5, 0.5, 0.0686], ["N", 0.6667, 0.8333, 0.0686], ["N", 0.5, 0.0, 0.0686], ["N", 0.6667, 0.3333, 0.0686], ["N", 0.8333, 0.6667, 0.0686], ["N", 0.8333, 0.1667, 0.0686], ["Ga", 0.0, 0.5, 0.1101], ["Ga", 0.1667, 0.8333, 0.1101], ["Ga", 0.0, 0.0, 0.1101], ["Ga", 0.1667, 0.3333, 0.1101], ["Ga", 0.3333, 0.6667, 0.1101], ["Ga", 0.3333, 0.1667, 0.1101], ["Ga", 0.5, 0.5, 0.1101], ["Ga", 0.6667, 0.8333, 0.1101], ["Ga", 0.5, 0.0, 0.1101], ["Ga", 0.6667, 0.3333, 0.1101], ["Ga", 0.8333, 0.6667, 0.1101], ["Ga", 0.8333, 0.1667, 0.1101], ["N", 0.1667, 0.6667, 0.1237], ["N", 0.3333, 1.0, 0.1237], ["N", 0.1667, 0.1667, 0.1237], ["N", 0.3333, 0.5, 0.1237], ["N", 0.5, 0.8333, 0.1237], ["N", 0.5, 0.3333, 0.1237], ["N", 0.6667, 0.6667, 0.1237], ["N", 0.8333, 1.0, 0.1237], ["N", 0.6667, 0.1667, 0.1237], ["N", 0.8333, 0.5, 0.1237], ["N", 0.0, 0.8333, 0.1237], ["N", 1.0, 0.3333, 0.1237], ["Ga", 0.1667, 0.6667, 0.1652], ["Ga", 0.3333, 1.0, 0.1652], ["Ga", 0.1667, 0.1667, 0.1652], ["Ga", 0.3333, 0.5, 0.1652], ["Ga", 0.5, 0.8333, 0.1652], ["Ga", 0.5, 0.3333, 0.1652], ["Ga", 0.6667, 0.6667, 0.1652], ["Ga", 0.8333, 1.0, 0.1652], ["Ga", 0.6667, 0.1667, 0.1652], ["Ga", 0.8333, 0.5, 0.1652], ["Ga", 0.0, 0.8333, 0.1652], ["Ga", 1.0, 0.3333, 0.1652], ["N", 0.0, 0.5, 0.1787], ["N", 0.1667, 0.8333, 0.1787], ["N", 0.0, 0.0, 0.1787], ["N", 0.1667, 0.3333, 0.1787], ["N", 0.3333, 0.6667, 0.1787], ["N", 0.3333, 0.1667, 0.1787], ["N", 0.5, 0.5, 0.1787], ["N", 0.6667, 0.8333, 0.1787], ["N", 0.5, 0.0, 0.1787], ["N", 0.6667, 0.3333, 0.1787], ["N", 0.8333, 0.6667, 0.1787], ["N", 0.8333, 0.1667, 0.1787], ["Ga", 0.0, 0.5, 0.2202], ["Ga", 0.1667, 0.8333, 0.2202], ["Ga", 0.0, 0.0, 0.2202], ["Ga", 0.1667, 0.3333, 0.2202], ["Ga", 0.3333, 0.6667, 0.2202], ["Ga", 0.3333, 0.1667, 0.2202], ["Ga", 0.5, 0.5, 0.2202], ["Ga", 0.6667, 0.8333, 0.2202], ["Ga", 0.5, 0.0, 0.2202], ["Ga", 0.6667, 0.3333, 0.2202], ["Ga", 0.8333, 0.6667, 0.2202], ["Ga", 0.8333, 0.1667, 0.2202], ["N", 0.1667, 0.6667, 0.2338], ["N", 0.3333, 1.0, 0.2338], ["N", 0.1667, 0.1667, 0.2338], ["N", 0.3333, 0.5, 0.2338], ["N", 0.5, 0.8333, 0.2338], ["N", 0.5, 0.3333, 0.2338], ["N", 0.6667, 0.6667, 0.2338], ["N", 0.8333, 1.0, 0.2338], ["N", 0.6667, 0.1667, 0.2338], ["N", 0.8333, 0.5, 0.2338], ["N", 0.0, 0.8333, 0.2338], ["N", 1.0, 0.3333, 0.2338], ["H", 0.3333, 1.0, 0.2554], ["H", 0.1667, 0.1667, 0.2554], ["H", 0.3333, 0.5, 0.2554], ["H", 0.5, 0.8333, 0.2554], ["H", 0.6667, 0.6667, 0.2554], ["H", 0.6667, 0.1667, 0.2554], ["H", 0.8333, 0.5, 0.2554], ["H", 0.0, 0.8333, 0.2554], ["H", 1.0, 0.3333, 0.2554], ["O", 0.8103, 0.5018, 0.672], ["O", 0.6041, 0.4735, 0.742], ["O", 0.201, 0.8504, 0.9601], ["O", 0.7991, 0.5239, 0.8375], ["O", 0.4981, 0.9489, 0.6908], ["O", 0.9814, 0.0035, 0.7785], ["O", 0.399, 0.5081, 0.7462], ["O", 0.6515, 0.326, 0.9582], ["O", 0.038, 0.971, 0.9617], ["Tb", 0.7458, 0.6436, 0.8729], ["Si", 0.6791, 0.6582, 0.9494], ["O", 0.2209, 0.2938, 0.698], ["Tb", 0.8425, 0.4675, 0.9343], ["O", 0.2664, 0.807, 0.8515], ["O", 0.3343, 0.7912, 0.9151], ["Si", 0.1828, 0.9913, 0.9506], ["O", 0.544, 0.3112, 0.6826], ["Si", 0.6505, 0.7656, 0.8205], ["Tb", 0.3871, 0.3561, 0.6684], ["O", 0.1874, 0.8669, 0.6351], ["O", 0.3214, 0.0357, 0.6803], ["O", 0.6819, 0.7331, 0.7395], ["Si", 0.9336, 0.2658, 0.9024], ["Tb", 0.1276, 0.6515, 0.8111], ["Si", 0.0744, 0.2786, 0.7061], ["O", 0.8076, 0.6346, 0.9624], ["O", 0.7146, 0.3171, 0.7435], ["O", 0.9889, 0.1327, 0.8322], ["O", 0.5642, 0.39, 0.8041], ["Tb", 0.4114, 0.7549, 0.8738], ["O", 0.282, 0.5839, 0.8398], ["Si", 0.3502, 0.5679, 0.8098], ["O", 0.808, 0.5319, 0.7811], ["O", 0.0158, 0.3272, 0.6785], ["Tb", 0.2447, 0.5956, 0.7394], ["O", 0.1225, 0.688, 0.7075], ["O", 0.6659, 0.3034, 0.634], ["O", 0.5069, 0.1637, 0.886], ["Si", 0.0416, 0.705, 0.7345], ["O", 0.1776, 0.343, 0.9614], ["O", 0.8919, 0.8013, 0.6859], ["O", 0.5039, 0.7053, 0.8043], ["Si", 0.0166, 0.3353, 0.6449], ["O", 0.329, 0.1516, 0.6327], ["O", 0.0872, 0.4062, 0.8989], ["Tb", 0.8765, 0.8969, 0.7242], ["O", 0.4073, 0.342, 0.9155], ["O", 0.5924, 0.9919, 0.8658], ["O", 0.8395, 0.2688, 0.9272], ["Si", 0.7166, 0.5205, 0.8088], ["O", 0.5098, 0.5171, 0.6355], ["Si", 0.2818, 0.9463, 0.8368], ["O", 0.3756, 0.5556, 0.8969], ["O", 0.3335, 0.7007, 0.9643], ["Tb", 0.6915, 0.708, 0.6632], ["O", 0.2052, 0.8796, 0.8067], ["Tb", 0.1014, 0.0521, 0.8853], ["Tb", 0.9935, 0.6977, 0.6685], ["Si", 0.3277, 0.0132, 0.6476], ["O", 0.2482, 0.5807, 0.7869], ["O", 0.5229, 0.4657, 0.8656], ["O", 0.2564, 0.2991, 0.8702], ["O", 0.6225, 0.766, 0.8547], ["Tb", 0.1806, 0.9975, 0.7719], ["O", 0.4493, 0.7426, 0.7249], ["Tb", 0.8377, 0.2114, 0.7445], ["O", 0.2214, 0.0347, 0.8521], ["O", 0.0299, 0.5219, 0.9587], ["O", 0.0209, 0.4781, 0.6335], ["O", 0.8803, 0.1747, 0.7862], ["Si", 0.5684, 0.8896, 0.7134], ["O", 0.3166, 0.1281, 0.9647], ["Si", 0.9161, 0.0659, 0.8007], ["O", 0.8767, 0.5894, 0.7296], ["Tb", 0.3929, 0.2663, 0.8364], ["O", 0.5308, 0.5604, 0.6951], ["O", 0.7018, 0.8089, 0.9605], ["O", 0.8998, 0.8754, 0.8727], ["O", 0.4643, 0.0014, 0.6339], ["O", 0.954, 0.13, 0.8975], ["Si", 0.5667, 0.1224, 0.8591], ["O", 0.6677, 0.8592, 0.6336], ["Si", 0.3977, 0.4237, 0.8886], ["O", 0.2179, 0.0145, 0.9177], ["Si", 0.3429, 0.8344, 0.9475], ["O", 0.986, 0.4662, 0.8374], ["O", 0.9496, 0.1246, 0.7161], ["Si", 0.7504, 0.475, 0.7484], ["O", 0.8354, 0.4804, 0.8865], ["Tb", 0.497, 0.1309, 0.7123], ["O", 0.6899, 0.8878, 0.6925], ["O", 0.7111, 0.2212, 0.6832], ["Si", 0.6923, 0.3439, 0.6678], ["Si", 0.8362, 0.4033, 0.856], ["O", 0.7631, 0.9291, 0.8137], ["O", 0.8744, 0.1929, 0.6327], ["Tb", 0.8017, 0.0022, 0.8623], ["Tb", 0.1038, 0.3575, 0.851], ["O", 0.6418, 0.0192, 0.7359], ["O", 0.8729, 0.2658, 0.87], ["O", 0.4732, 0.9819, 0.9586], ["O", 0.0494, 0.8551, 0.7371], ["Tb", 0.6659, 0.0306, 0.6597], ["O", 0.3352, 0.4175, 0.8105], ["O", 0.5275, 0.5386, 0.9619], ["O", 0.0723, 0.3788, 0.7314], ["O", 0.7182, 0.6686, 0.8147], ["O", 0.6963, 0.64, 0.9161], ["Tb", 0.4724, 0.2029, 0.9286], ["Tb", 0.4063, 0.3343, 0.7688], ["O", 0.3601, 0.1416, 0.7451], ["O", 0.6869, 0.2672, 0.8445], ["O", 0.1088, 0.6759, 0.7627], ["O", 0.2824, 0.1721, 0.7988], ["Tb", 0.2242, 0.5081, 0.9354], ["Si", 0.5497, 0.5884, 0.7295], ["O", 0.4478, 0.0691, 0.8332], ["O", 0.8543, 0.7066, 0.6328], ["O", 0.1563, 0.3333, 0.6329]]}, "structure_after_r2scan": {"lattice_angstrom": [[9.567, 5.524, 0.0], [-9.567, 5.524, 0.0], [0.0, 0.0, 47.172]], "sites_fractional": [["Ga", 0.9977, 0.5012, 0.5942], ["Ga", 0.1685, 0.8391, 0.5951], ["Ga", 0.9988, 0.9979, 0.5896], ["Ga", 0.1654, 0.3366, 0.5938], ["Ga", 0.3341, 0.6688, 0.5886], ["Ga", 0.3353, 0.1685, 0.5947], ["Ga", 0.5025, 0.5048, 0.5964], ["Ga", 0.6677, 0.8375, 0.5982], ["Ga", 0.4969, 0.0037, 0.5971], ["Ga", 0.666, 0.3357, 0.5958], ["Ga", 0.832, 0.6733, 0.596], ["Ga", 0.8364, 0.1717, 0.5952], ["N", 0.1662, 0.6702, 0.5816], ["N", 0.3341, 0.0026, 0.5805], ["N", 0.1665, 0.169, 0.5816], ["N", 0.3329, 0.5013, 0.5807], ["N", 0.5003, 0.8382, 0.5821], ["N", 0.4991, 0.3365, 0.5814], ["N", 0.6651, 0.6724, 0.5814], ["N", 0.8342, 0.0032, 0.5817], ["N", 0.6667, 0.1658, 0.5822], ["N", 0.8328, 0.5048, 0.5819], ["N", 0.0036, 0.8354, 0.58], ["N", 0.9998, 0.3362, 0.5799], ["Ga", 0.1652, 0.6671, 0.5394], ["Ga", 0.334, 0.0004, 0.5399], ["Ga", 0.1679, 0.1676, 0.5395], ["Ga", 0.3341, 0.4991, 0.5392], ["Ga", 0.5023, 0.8363, 0.5401], ["Ga", 0.5004, 0.3342, 0.5404], ["Ga", 0.6663, 0.6675, 0.5406], ["Ga", 0.832, 0.0002, 0.5398], ["Ga", 0.6662, 0.1664, 0.5407], ["Ga", 0.8324, 0.5006, 0.5405], ["Ga", 0.0002, 0.8322, 0.5391], ["Ga", 0.9995, 0.3333, 0.5394], ["N", 0.0, 0.5, 0.5262], ["N", 0.1667, 0.8333, 0.5262], ["N", 0.0, 0.0, 0.5262], ["N", 0.1667, 0.3333, 0.5262], ["N", 0.3333, 0.6667, 0.5262], ["N", 0.3333, 0.1667, 0.5262], ["N", 0.5, 0.5, 0.5262], ["N", 0.6667, 0.8333, 0.5262], ["N", 0.5, 0.0, 0.5262], ["N", 0.6667, 0.3333, 0.5262], ["N", 0.8333, 0.6667, 0.5262], ["N", 0.8333, 0.1667, 0.5262], ["Ga", 0.0, 0.5, 0.4847], ["Ga", 0.1667, 0.8333, 0.4847], ["Ga", 0.0, 0.0, 0.4847], ["Ga", 0.1667, 0.3333, 0.4847], ["Ga", 0.3333, 0.6667, 0.4847], ["Ga", 0.3333, 0.1667, 0.4847], ["Ga", 0.5, 0.5, 0.4847], ["Ga", 0.6667, 0.8333, 0.4847], ["Ga", 0.5, 0.0, 0.4847], ["Ga", 0.6667, 0.3333, 0.4847], ["Ga", 0.8333, 0.6667, 0.4847], ["Ga", 0.8333, 0.1667, 0.4847], ["N", 0.1667, 0.6667, 0.4711], ["N", 0.3333, 1.0, 0.4711], ["N", 0.1667, 0.1667, 0.4711], ["N", 0.3333, 0.5, 0.4711], ["N", 0.5, 0.8333, 0.4711], ["N", 0.5, 0.3333, 0.4711], ["N", 0.6667, 0.6667, 0.4711], ["N", 0.8333, 1.0, 0.4711], ["N", 0.6667, 0.1667, 0.4711], ["N", 0.8333, 0.5, 0.4711], ["N", 0.0, 0.8333, 0.4711], ["N", 1.0, 0.3333, 0.4711], ["Ga", 0.1667, 0.6667, 0.4296], ["Ga", 0.3333, 1.0, 0.4296], ["Ga", 0.1667, 0.1667, 0.4296], ["Ga", 0.3333, 0.5, 0.4296], ["Ga", 0.5, 0.8333, 0.4296], ["Ga", 0.5, 0.3333, 0.4296], ["Ga", 0.6667, 0.6667, 0.4296], ["Ga", 0.8333, 1.0, 0.4296], ["Ga", 0.6667, 0.1667, 0.4296], ["Ga", 0.8333, 0.5, 0.4296], ["Ga", 0.0, 0.8333, 0.4296], ["Ga", 1.0, 0.3333, 0.4296], ["N", 0.0, 0.5, 0.4161], ["N", 0.1667, 0.8333, 0.4161], ["N", 0.0, 0.0, 0.4161], ["N", 0.1667, 0.3333, 0.4161], ["N", 0.3333, 0.6667, 0.4161], ["N", 0.3333, 0.1667, 0.4161], ["N", 0.5, 0.5, 0.4161], ["N", 0.6667, 0.8333, 0.4161], ["N", 0.5, 0.0, 0.4161], ["N", 0.6667, 0.3333, 0.4161], ["N", 0.8333, 0.6667, 0.4161], ["N", 0.8333, 0.1667, 0.4161], ["Ga", 0.0, 0.5, 0.3746], ["Ga", 0.1667, 0.8333, 0.3746], ["Ga", 0.0, 0.0, 0.3746], ["Ga", 0.1667, 0.3333, 0.3746], ["Ga", 0.3333, 0.6667, 0.3746], ["Ga", 0.3333, 0.1667, 0.3746], ["Ga", 0.5, 0.5, 0.3746], ["Ga", 0.6667, 0.8333, 0.3746], ["Ga", 0.5, 0.0, 0.3746], ["Ga", 0.6667, 0.3333, 0.3746], ["Ga", 0.8333, 0.6667, 0.3746], ["Ga", 0.8333, 0.1667, 0.3746], ["N", 0.1667, 0.6667, 0.361], ["N", 0.3333, 1.0, 0.361], ["N", 0.1667, 0.1667, 0.361], ["N", 0.3333, 0.5, 0.361], ["N", 0.5, 0.8333, 0.361], ["N", 0.5, 0.3333, 0.361], ["N", 0.6667, 0.6667, 0.361], ["N", 0.8333, 1.0, 0.361], ["N", 0.6667, 0.1667, 0.361], ["N", 0.8333, 0.5, 0.361], ["N", 0.0, 0.8333, 0.361], ["N", 1.0, 0.3333, 0.361], ["H", 0.3333, 1.0, 0.3394], ["H", 0.1667, 0.1667, 0.3394], ["H", 0.3333, 0.5, 0.3394], ["H", 0.5, 0.8333, 0.3394], ["H", 0.6667, 0.6667, 0.3394], ["H", 0.6667, 0.1667, 0.3394], ["H", 0.8333, 0.5, 0.3394], ["H", 0.0, 0.8333, 0.3394], ["H", 1.0, 0.3333, 0.3394], ["Ga", 0.0006, 0.4995, 0.997], ["Ga", 0.1667, 0.8283, 0.0027], ["Ga", 0.0024, 0.9959, 0.9994], ["Ga", 0.1666, 0.3303, 0.9987], ["Ga", 0.3344, 0.6656, 0.0021], ["Ga", 0.3314, 0.1636, 0.0027], ["Ga", 0.5002, 0.5007, 0.0002], ["Ga", 0.6678, 0.8252, 0.9975], ["Ga", 0.4968, 0.995, 0.9981], ["Ga", 0.6612, 0.3333, 0.9965], ["Ga", 0.8315, 0.6609, 0.0015], ["Ga", 0.8338, 0.1667, 0.0048], ["N", 0.1644, 0.6621, 0.0144], ["N", 0.3345, 0.9959, 0.0148], ["N", 0.1637, 0.1638, 0.0142], ["N", 0.3325, 0.4983, 0.0138], ["N", 0.5058, 0.8341, 0.0127], ["N", 0.4982, 0.3317, 0.0135], ["N", 0.668, 0.6655, 0.0152], ["N", 0.8342, 0.9976, 0.0116], ["N", 0.6632, 0.1642, 0.0113], ["N", 0.8316, 0.4922, 0.0128], ["N", 0.9997, 0.8285, 0.0142], ["N", 0.9993, 0.3336, 0.0132], ["Ga", 0.1656, 0.6653, 0.0553], ["Ga", 0.3339, 0.9994, 0.0555], ["Ga", 0.166, 0.1668, 0.055], ["Ga", 0.3336, 0.4995, 0.0549], ["Ga", 0.5017, 0.8339, 0.0543], ["Ga", 0.5007, 0.3341, 0.0547], ["Ga", 0.6666, 0.6666, 0.0553], ["Ga", 0.8332, 0.9979, 0.0547], ["Ga", 0.6645, 0.1668, 0.0544], ["Ga", 0.8332, 0.4984, 0.0541], ["Ga", 0.9995, 0.8323, 0.0553], ["Ga", 0.0016, 0.3355, 0.0549], ["N", 0.0, 0.5, 0.0686], ["N", 0.1667, 0.8333, 0.0686], ["N", 0.0, 0.0, 0.0686], ["N", 0.1667, 0.3333, 0.0686], ["N", 0.3333, 0.6667, 0.0686], ["N", 0.3333, 0.1667, 0.0686], ["N", 0.5, 0.5, 0.0686], ["N", 0.6667, 0.8333, 0.0686], ["N", 0.5, 0.0, 0.0686], ["N", 0.6667, 0.3333, 0.0686], ["N", 0.8333, 0.6667, 0.0686], ["N", 0.8333, 0.1667, 0.0686], ["Ga", 0.0, 0.5, 0.1101], ["Ga", 0.1667, 0.8333, 0.1101], ["Ga", 0.0, 0.0, 0.1101], ["Ga", 0.1667, 0.3333, 0.1101], ["Ga", 0.3333, 0.6667, 0.1101], ["Ga", 0.3333, 0.1667, 0.1101], ["Ga", 0.5, 0.5, 0.1101], ["Ga", 0.6667, 0.8333, 0.1101], ["Ga", 0.5, 0.0, 0.1101], ["Ga", 0.6667, 0.3333, 0.1101], ["Ga", 0.8333, 0.6667, 0.1101], ["Ga", 0.8333, 0.1667, 0.1101], ["N", 0.1667, 0.6667, 0.1237], ["N", 0.3333, 1.0, 0.1237], ["N", 0.1667, 0.1667, 0.1237], ["N", 0.3333, 0.5, 0.1237], ["N", 0.5, 0.8333, 0.1237], ["N", 0.5, 0.3333, 0.1237], ["N", 0.6667, 0.6667, 0.1237], ["N", 0.8333, 1.0, 0.1237], ["N", 0.6667, 0.1667, 0.1237], ["N", 0.8333, 0.5, 0.1237], ["N", 0.0, 0.8333, 0.1237], ["N", 1.0, 0.3333, 0.1237], ["Ga", 0.1667, 0.6667, 0.1652], ["Ga", 0.3333, 1.0, 0.1652], ["Ga", 0.1667, 0.1667, 0.1652], ["Ga", 0.3333, 0.5, 0.1652], ["Ga", 0.5, 0.8333, 0.1652], ["Ga", 0.5, 0.3333, 0.1652], ["Ga", 0.6667, 0.6667, 0.1652], ["Ga", 0.8333, 1.0, 0.1652], ["Ga", 0.6667, 0.1667, 0.1652], ["Ga", 0.8333, 0.5, 0.1652], ["Ga", 0.0, 0.8333, 0.1652], ["Ga", 1.0, 0.3333, 0.1652], ["N", 0.0, 0.5, 0.1787], ["N", 0.1667, 0.8333, 0.1787], ["N", 0.0, 0.0, 0.1787], ["N", 0.1667, 0.3333, 0.1787], ["N", 0.3333, 0.6667, 0.1787], ["N", 0.3333, 0.1667, 0.1787], ["N", 0.5, 0.5, 0.1787], ["N", 0.6667, 0.8333, 0.1787], ["N", 0.5, 0.0, 0.1787], ["N", 0.6667, 0.3333, 0.1787], ["N", 0.8333, 0.6667, 0.1787], ["N", 0.8333, 0.1667, 0.1787], ["Ga", 0.0, 0.5, 0.2202], ["Ga", 0.1667, 0.8333, 0.2202], ["Ga", 0.0, 0.0, 0.2202], ["Ga", 0.1667, 0.3333, 0.2202], ["Ga", 0.3333, 0.6667, 0.2202], ["Ga", 0.3333, 0.1667, 0.2202], ["Ga", 0.5, 0.5, 0.2202], ["Ga", 0.6667, 0.8333, 0.2202], ["Ga", 0.5, 0.0, 0.2202], ["Ga", 0.6667, 0.3333, 0.2202], ["Ga", 0.8333, 0.6667, 0.2202], ["Ga", 0.8333, 0.1667, 0.2202], ["N", 0.1667, 0.6667, 0.2338], ["N", 0.3333, 1.0, 0.2338], ["N", 0.1667, 0.1667, 0.2338], ["N", 0.3333, 0.5, 0.2338], ["N", 0.5, 0.8333, 0.2338], ["N", 0.5, 0.3333, 0.2338], ["N", 0.6667, 0.6667, 0.2338], ["N", 0.8333, 1.0, 0.2338], ["N", 0.6667, 0.1667, 0.2338], ["N", 0.8333, 0.5, 0.2338], ["N", 0.0, 0.8333, 0.2338], ["N", 1.0, 0.3333, 0.2338], ["H", 0.3333, 1.0, 0.2554], ["H", 0.1667, 0.1667, 0.2554], ["H", 0.3333, 0.5, 0.2554], ["H", 0.5, 0.8333, 0.2554], ["H", 0.6667, 0.6667, 0.2554], ["H", 0.6667, 0.1667, 0.2554], ["H", 0.8333, 0.5, 0.2554], ["H", 0.0, 0.8333, 0.2554], ["H", 1.0, 0.3333, 0.2554], ["O", 0.7615, 0.5206, 0.6686], ["O", 0.539, 0.419, 0.7387], ["O", 0.1931, 0.8479, 0.9609], ["O", 0.7541, 0.5001, 0.8356], ["O", 0.5454, 0.0107, 0.7055], ["O", 0.935, 0.9976, 0.7751], ["O", 0.3521, 0.4874, 0.7432], ["O", 0.6364, 0.3272, 0.958], ["O", 0.0306, 0.9695, 0.962], ["Tb", 0.713, 0.6273, 0.8715], ["Si", 0.6727, 0.6504, 0.9496], ["O", 0.1731, 0.2511, 0.6951], ["Tb", 0.8229, 0.4679, 0.9324], ["O", 0.2167, 0.7879, 0.8529], ["O", 0.311, 0.783, 0.9153], ["Si", 0.1745, 0.9874, 0.9507], ["O", 0.5104, 0.3002, 0.6791], ["Si", 0.6129, 0.7498, 0.8194], ["Tb", 0.3478, 0.3453, 0.6648], ["O", 0.1782, 0.8582, 0.6341], ["O", 0.2997, 0.0038, 0.6804], ["O", 0.6354, 0.683, 0.7375], ["Si", 0.896, 0.2534, 0.9012], ["Tb", 0.0813, 0.6284, 0.8104], ["Si", 0.0364, 0.2597, 0.7023], ["O", 0.8048, 0.6352, 0.9632], ["O", 0.6495, 0.2699, 0.7451], ["O", 0.9424, 0.1178, 0.8295], ["O", 0.5089, 0.3812, 0.8043], ["Tb", 0.3733, 0.7432, 0.8726], ["O", 0.2404, 0.5731, 0.8387], ["Si", 0.3056, 0.5491, 0.8093], ["O", 0.7455, 0.5003, 0.7792], ["O", 0.0277, 0.3636, 0.678], ["Tb", 0.1971, 0.5743, 0.7382], ["O", 0.0697, 0.6664, 0.7089], ["O", 0.6505, 0.3074, 0.6328], ["O", 0.467, 0.1574, 0.8829], ["Si", 0.9758, 0.6629, 0.7358], ["O", 0.1583, 0.3369, 0.9614], ["O", 0.8652, 0.7987, 0.6874], ["O", 0.4646, 0.6743, 0.8036], ["Si", 0.0154, 0.3505, 0.6445], ["O", 0.3135, 0.1407, 0.6333], ["O", 0.0489, 0.3943, 0.8976], ["Tb", 0.8209, 0.8753, 0.727], ["O", 0.376, 0.3391, 0.9162], ["O", 0.5508, 0.9768, 0.8653], ["O", 0.8062, 0.2602, 0.9265], ["Si", 0.6678, 0.5018, 0.8079], ["O", 0.4907, 0.5143, 0.6341], ["Si", 0.2312, 0.9239, 0.8373], ["O", 0.3405, 0.5454, 0.8959], ["O", 0.3189, 0.6905, 0.9639], ["Tb", 0.6667, 0.6935, 0.6635], ["O", 0.1519, 0.8556, 0.8074], ["Tb", 0.063, 0.0346, 0.8881], ["Tb", 0.9727, 0.7059, 0.6686], ["Si", 0.317, 0.0022, 0.6474], ["O", 0.2126, 0.5689, 0.7855], ["O", 0.4854, 0.4539, 0.8653], ["O", 0.2182, 0.2832, 0.8714], ["O", 0.5867, 0.7532, 0.8535], ["Tb", 0.1248, 0.9723, 0.7723], ["O", 0.3957, 0.7535, 0.7273], ["Tb", 0.7894, 0.1819, 0.741], ["O", 0.1749, 0.0147, 0.8532], ["O", 0.0106, 0.5151, 0.9583], ["O", 0.0131, 0.4879, 0.6326], ["O", 0.8343, 0.1681, 0.7845], ["Si", 0.5481, 0.8752, 0.7194], ["O", 0.3096, 0.1244, 0.9646], ["Si", 0.8666, 0.0555, 0.7981], ["O", 0.8182, 0.5343, 0.7282], ["Tb", 0.3495, 0.2438, 0.8376], ["O", 0.4801, 0.5324, 0.6927], ["O", 0.6919, 0.8012, 0.9598], ["O", 0.8622, 0.8615, 0.8736], ["O", 0.4592, 0.9991, 0.6358], ["O", 0.9169, 0.1175, 0.897], ["Si", 0.5231, 0.104, 0.8572], ["O", 0.6664, 0.871, 0.6354], ["Si", 0.3608, 0.4123, 0.8883], ["O", 0.2035, 0.0088, 0.9178], ["Si", 0.3312, 0.827, 0.9476], ["O", 0.9429, 0.4428, 0.8361], ["O", 0.8839, 0.1114, 0.7022], ["Si", 0.6894, 0.4307, 0.7478], ["O", 0.7938, 0.4597, 0.8843], ["Tb", 0.4484, 0.1412, 0.7131], ["O", 0.633, 0.8469, 0.6932], ["O", 0.7188, 0.2548, 0.682], ["Si", 0.6693, 0.3526, 0.6661], ["Si", 0.7931, 0.3796, 0.8541], ["O", 0.7186, 0.9136, 0.8116], ["O", 0.8758, 0.2023, 0.634], ["Tb", 0.7646, 0.9895, 0.8611], ["Tb", 0.0675, 0.3383, 0.8487], ["O", 0.6688, 0.9498, 0.7439], ["O", 0.8295, 0.2461, 0.8692], ["O", 0.4646, 0.971, 0.9588], ["O", 0.9734, 0.8053, 0.742], ["Tb", 0.6912, 0.0474, 0.6677], ["O", 0.2689, 0.3901, 0.8118], ["O", 0.523, 0.5311, 0.9625], ["O", 0.0324, 0.3358, 0.7317], ["O", 0.6889, 0.6587, 0.8142], ["O", 0.6894, 0.6172, 0.917], ["Tb", 0.4559, 0.209, 0.9267], ["Tb", 0.3424, 0.3112, 0.7699], ["O", 0.2965, 0.1218, 0.7452], ["O", 0.645, 0.2442, 0.8417], ["O", 0.0427, 0.6273, 0.7631], ["O", 0.2322, 0.1464, 0.8003], ["Tb", 0.1912, 0.4974, 0.9342], ["Si", 0.5012, 0.5451, 0.7269], ["O", 0.3983, 0.0441, 0.8325], ["O", 0.8515, 0.7339, 0.6315], ["O", 0.1551, 0.3454, 0.6328]]}, "definitions": "The barrier for holes is the channel's valence edge less the insulator's, and that for electrons is the insulator's conduction edge less the channel's. By our own rule, the glass's valence edge passes over one filled level for every 20 anions, which in oxides usually puts it 0.2 to 0.7 eV under the highest, and with nitrogen can put it further. Its conduction edge passes over up to as many empty levels that are spread over fewer than ten atoms.", "run_times": ["r²SCAN and HSE06 on the channel's crystal in our DFT code (4 atoms): 11 s on 16 vCPUs (Intel Xeon).", "melt, quench and vibrations of the glass with PET-MAD, 6 runs (110 atoms): 1,655 to 3,302 s each on 4 vCPUs (AMD EPYC).", "r²SCAN relaxation of the glass in our DFT code, 6 runs (110 atoms): 213 to 869 s each on 16 vCPUs (AMD EPYC, Intel Xeon).", "levels of the glass in our DFT code, once with HSE06 and twice with dielectric-dependent PBE0, 6 runs (110 atoms): 219 to 631 s each on 16 vCPUs (AMD EPYC, Intel Xeon).", "melt and quench of the insulator on the channel with PET-MAD, 10 runs (287 atoms): 1,121 to 1,557 s each on 16 vCPUs (AMD EPYC, Intel Xeon).", "r²SCAN relaxation of the stack in our DFT code, 10 runs (377 atoms): 394 to 1,197 s each on 16 vCPUs (Intel Xeon)."]}